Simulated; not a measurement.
{"material": "amorphous Hf₇₅Mg₂₅ oxide", "nominal_atomic_percent": {"Hf": 27.27, "Mg": 9.09, "O": 63.64}, "how_its_cells_were_made": "The learned potential PET-MAD-S 1.6 cooled 6 melts of about 99 atoms (starting temperature 4100 to 4200 K) at 91 to 93 K/ps, with its pressure corrected to DFT's, to 45% of their starting temperature, and then to 300 K in a few ps. VASP, in r²SCAN+rVV10 without spin, then relaxed each glass's atoms and volume at 0 K. Springs kept the hot anions from pairing. So fast a quench leaves more disorder than a real glass has, and the composition may really crystallise or unmix.", "cell": "Number 6 of 6. One cell's values scatter about the glass's.", "atoms_in_the_cell": {"Hf": 27, "Mg": 9, "O": 63}, "structure": {"method": "A learned potential's quench, last relaxed in r²SCAN+rVV10 by our DFT code.", "cubic_cell_side_angstrom": 10.672, "positions_angstrom": {"Hf": [[9.2, 7.28, 4.59], [3.97, 6.13, 9.18], [6.42, 6.11, 1.29], [5.92, 9.16, 3.54], [10.57, 4.49, 5.95], [2.29, 1.88, 7.32], [7.11, 0.16, 0.49], [5.44, 1.46, 4.99], [4.67, 8.26, 6.78], [10.19, 10.27, 9.61], [5.41, 0.28, 8.09], [8.18, 9.97, 6.05], [8.6, 5.14, 9.66], [5.5, 3.28, 1.8], [8.83, 2.75, 0.87], [4.23, 8.99, 0.1], [6.99, 8.02, 9.15], [2.67, 10.02, 4.92], [1.67, 8.46, 2.16], [2.11, 1.4, 10.54], [10.25, 0.06, 2.69], [8.21, 2.12, 8.24], [0.82, 4.17, 10.25], [3.9, 4.51, 6.32], [1.95, 6.84, 5.56], [8.88, 8.14, 1.51], [8.94, 2.25, 4.59]], "Mg": [[3.03, 5.86, 1.45], [4.82, 2.85, 9.51], [10.52, 5.28, 2.7], [7.01, 4.76, 4.51], [7.06, 5.61, 7.08], [2.11, 9.19, 8.35], [0.93, 7.23, 10.23], [3.99, 0.78, 2.12], [10.05, 7.31, 7.76]], "O": [[5.69, 6.88, 7.94], [10.15, 3.77, 4.13], [1.6, 2.99, 0.97], [6.72, 7.92, 2.09], [8.38, 10.1, 1.93], [8.8, 6.45, 2.7], [2.75, 7.87, 9.86], [7.07, 2.79, 4.48], [9.56, 8.48, 6.21], [7.53, 4.12, 8.26], [6.98, 1.94, 1.49], [0.08, 8.7, 0.73], [5.97, 9.83, 9.83], [2.89, 10.35, 0.75], [1.66, 3.6, 6.46], [7.53, 8.4, 4.67], [4.77, 8.15, 4.82], [5.48, 10.15, 1.62], [8.49, 5.61, 5.59], [8.67, 1.16, 10.23], [2.36, 5.45, 10.22], [3.59, 7.85, 1.73], [6.88, 1.2, 6.78], [7.97, 6.79, 0.09], [3.77, 1.34, 8.74], [4.28, 10.63, 3.85], [3.37, 6.46, 7.21], [1.21, 6.51, 1.77], [6.12, 4.94, 2.85], [0.28, 0.64, 0.62], [5.43, 7.24, 10.37], [6.67, 9.19, 7.37], [7.33, 4.27, 0.49], [0.6, 6.12, 6.92], [9.49, 0.32, 4.68], [9.58, 3.28, 9.54], [0.29, 8.58, 8.82], [10.45, 5.86, 9.48], [5.71, 4.95, 5.87], [0.29, 6.13, 4.5], [4.7, 5.0, 0.74], [2.55, 8.67, 6.48], [1.66, 0.65, 5.94], [9.38, 2.87, 6.53], [9.1, 0.21, 7.85], [1.54, 10.47, 3.1], [4.5, 10.51, 6.29], [8.38, 9.21, 10.21], [9.45, 1.92, 2.59], [4.28, 4.33, 8.41], [4.67, 2.38, 3.31], [3.02, 5.42, 4.78], [1.59, 2.81, 9.04], [6.81, 0.04, 4.5], [8.25, 6.73, 8.25], [4.13, 9.29, 8.52], [1.35, 0.32, 8.85], [2.02, 8.22, 4.09], [10.13, 8.65, 3.17], [6.42, 1.68, 9.29], [4.19, 2.18, 0.62], [4.08, 2.45, 6.24], [9.93, 4.42, 1.02]]}}, "density": {"method": "The volume that VASP's r²SCAN+rVV10 gave after the learned potential's quench.", "known_error": "It was 4% from the measured density (root mean square) in 45 oxide glasses and dense films.", "g_per_cm3": 8.26}, "thermal_conductivity": {"method": "Calculated by the harmonic theory of Allen and Feldman, in r²SCAN+rVV10 without spin, by our plane-wave PAW DFT code. That relaxed the cell's atoms again at its volume, to 0.003 eV/Å, and found its force constants by perturbation theory, at 500 eV and Γ. They were interpolated to 4×4×4 wavevectors, with the long-ranged forces of the Born charges. A mode's diffusivity sums its couplings to the others by the heat flux, and we gave that sum's delta function a Gaussian's standard deviation of 1.2 meV, which is four spacings of the lower half of the modes. The modes have Bose–Einstein statistics, and the structure is frozen at every temperature. Anharmonicity, the long free paths of sound waves, any electrons' heat and a film's interfaces are left out.", "known_error": "It usually reads low, and it failed its check on films. For about 55 bulk oxide glasses at room temperature, it gave a median 0.8 of the measured value, and 0.65 to 1.1 for eight in ten. About a quarter of those were measured as diffusivities, which we multiplied by our own heat capacities. For 19 oxide and nitride films the median was 0.8 too, but that range was 0.5 to 1.6, and it predicted the changes between one laboratory's films no better than assuming none. In–Zn and In–Ga–Zn oxides read 0.45 to 0.75, and no oxide of Hf or Zr could be checked. Other temperatures are nearly unchecked, and the cold values can be much lower still, as Si₃N₄'s was at 100 K.", "at_300_k_w_per_m_k": 0.816, "along_x_y_and_z_at_300_k_w_per_m_k": [0.791, 0.894, 0.762], "by_temperature_w_per_m_k": {"100 K": 0.378, "150 K": 0.539, "200 K": 0.663, "250 K": 0.752, "300 K": 0.816, "400 K": 0.894, "500 K": 0.937, "600 K": 0.963}}, "dielectric_response": {"method": "Perturbation theory in r²SCAN+rVV10 by our DFT code, on a shifted 2×2×2 mesh, with the ions' part from the harmonic modes at Γ. One soft mode can dominate that part in a cell.", "known_error": "These weren't themselves checked against measurements. In 356 oxide cells both constants were a median 2% above those of a method in VASP, whose static constant erred by about 25% against measured oxides. That one was 1.6 to 1.8 times too high for five of nine films with much La or Zr, and only 0.4 to 0.6 of the four highest measured constants, those of Nb₂O₅, SrTa₂O₆, LaLuO₃ and a bismuth borate.", "electronic_dielectric_constant": 4.03, "static_dielectric_constant": 16.9, "mean_born_charges_e": {"Hf": 4.8, "Mg": 2.13, "O": -2.36}}, "run_times": ["r²SCAN+rVV10 relaxation, perturbation theory with a field and Allen–Feldman sums in our DFT code (99 atoms): 776 s on 16 vCPUs (AMD EPYC)."]}